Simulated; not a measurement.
{"subject": "Segregation of P to the coincidence interface of Mo(110) with N-terminated wurtzite AlN(000-1)", "series": ["Guests at the coincidence interface of Mo(110) with N-terminated wurtzite AlN(000-1), in which the guest changes", "P at the interfaces of Mo (bcc), in which the other material or the faces that meet changes"], "method": "Plane-wave PAW r²SCAN, at a cutoff of 510 eV, with no spin–orbit coupling, zero-point energy or entropy. The periodic cell has 152 sites and one guest for every 0.84 nm² of the interface, 8.2 Å from its images. Its size is fixed, and its second interface, whose atoms are held, is 13.3 Å away across the Mo. The learned potential PET-MAD proposed forms at the interface from 72 starts. r²SCAN relaxed 8 of those forms, mostly the likeliest to be lowest. The perfect crystal, in a cell of 128 sites, was searched likewise. The starts had the guest both on sites and in holes, and an atom that it replaces goes to the perfect crystal. A guest beside a vacancy wasn't tried, and a large one may lie lower there. Nor was it tried on the sites of the AlN or inside that, where it may lie lower. Relaxations ran to 0.015 eV/Å, looser than the program's default, on 5 k-points with a Gaussian smearing of 0.25 eV. Each energy is a single point on 30 k-points, at a smearing of 0.15 eV, with a search for lower electronic states, extrapolated to no smearing. In those the program solves a few k-points and interpolates to the rest, which isn't its default, and the search's trials take a coarser mesh. The other cells' meshes are about as dense. The other methods are such single points on r²SCAN's lowest structures, scaled to their own volume of Mo: PBEsol (480 eV, lengths × 0.9932) and RPBE (480 eV, lengths × 1.008). Neighbours are an element's atoms up to 1.25 times as far as its nearest. A segregation energy is a form's energy less that of the guest's lowest form in the perfect crystal, so a negative one means that the interface binds it. Whether the guest would dissolve or precipitate isn't tested.", "known_errors": "In our tests on 6 cases at interfaces, twice the area moved the lowest segregation energy by 0.04 eV on average (8% of the mean size, and at most 0.11 eV), and the change in the work of separation by 0.07 eV on average (8% of the mean size, and at most 0.18 eV). Harder searches on other potentials found a form over 0.05 eV lower, in the bulk or at the interface, in none of 20 random cases, and on the faces in 4 of 20. None of those tests had a compound wire or SiO2. ", "lab_check": "Too few measurements could be compared to pass or fail our segregation energies at interfaces. Against the only one, a loosely measured enthalpy at Al's interface with Al₂O₃, r²SCAN bound the guest too weakly, by 57% of the measured size.", "clean_interface": {"method": "r²SCAN", "surface_cells_of_wire_and_partner": [6, 5], "angle_between_their_shortest_lattice_vectors_deg": 19.5, "wire_strain_percent": 0, "partner_principal_strains_percent": [1.4, -0.6], "wire_thickness_A": 13.3, "partner_thickness_A": 10.4, "wire_atoms_in_a_full_layer": 12, "wire_atoms_added_at_the_interface": 0, "wires_outer_layers": [{"atoms": 12, "spacing_from_the_partners_first_layer_A": 2.01}], "pairs_across_the_interface": {"Mo-Al": {"shortest_A": 2.73, "within_3.3_A": {"pairs_per_nm2": 21.4, "mean_A": 2.97}}, "Mo-N": {"shortest_A": 2.14, "within_2.7_A": {"pairs_per_nm2": 21.4, "mean_A": 2.39}}}, "work_of_separation_J_m2": 4.03, "work_of_parting_one_layer_within_the_wire_J_m2": 5.54, "found_by": "learned potentials' searches over translations and the number of the wire's atoms, with the lowest forms relaxed in r²SCAN. The orientation and termination were chosen, and the interface was kept sharp."}, "in_the_perfect_crystal": [{"form": "in place of Mo", "r²SCAN": {"site_without_the_guest": {"neighbours": "14 Mo at a mean 2.91 Å", "Voronoi_volume_A3": 15.6}, "guest_to_neighbours_A": {"Mo": [2.72, 2.72, 2.72, 2.72, 2.72, 2.72, 2.72, 2.72, 3.14, 3.14, 3.14, 3.14, 3.14, 3.14]}, "guest_Voronoi_volume_A3": 15.5, "largest_move_of_the_host_A": 0.01, "guest_Bader_charge_e": -1.03}}], "at_the_interface": [{"form": "in place of Mo, 1.0 Å from the plane", "such_places_per_nm2": 2.37, "r²SCAN": {"site_without_the_guest": {"neighbours": "2 N at a mean 2.47 Å, 9 Mo at a mean 2.85 Å and 1 Al at a mean 2.73 Å", "Voronoi_volume_A3": 14.8}, "guest_off_that_site_A": 0.46, "guest_to_neighbours_A": {"Mo": [2.4, 2.46, 2.48, 2.58, 2.61, 2.81, 2.83, 2.88], "N": [2.95, 3.01, 3.39], "Al": [2.96]}, "guest_Voronoi_volume_A3": 14.4, "largest_move_of_the_host_A": 0.26, "guest_Bader_charge_e": -0.98, "segregation_energy_eV": -1.58}}, {"form": "in place of Mo, 1.0 Å from the plane", "such_places_per_nm2": 2.37, "r²SCAN": {"site_without_the_guest": {"neighbours": "2 N at a mean 2.50 Å, 10 Mo at a mean 2.88 Å and 2 Al at a mean 3.09 Å", "Voronoi_volume_A3": 14.8}, "guest_off_that_site_A": 0.4, "guest_to_neighbours_A": {"Mo": [2.43, 2.44, 2.67, 2.69, 2.69, 2.7, 2.86, 2.91], "N": [2.89, 2.92], "Al": [2.97]}, "guest_Voronoi_volume_A3": 14.6, "largest_move_of_the_host_A": 0.19, "guest_Bader_charge_e": -0.93, "segregation_energy_eV": -1.21}}, {"form": "in place of Mo, 1.0 Å from the plane", "such_places_per_nm2": 2.37, "r²SCAN": {"site_without_the_guest": {"neighbours": "2 N at a mean 2.58 Å, 10 Mo at a mean 2.89 Å and 3 Al at a mean 3.22 Å", "Voronoi_volume_A3": 15.0}, "guest_off_that_site_A": 0.5, "guest_to_neighbours_A": {"Mo": [2.39, 2.45, 2.53, 2.53, 2.61, 2.8, 2.85, 2.92, 2.97], "N": [3.0, 3.01, 3.37], "Al": [3.28, 3.6, 3.68]}, "guest_Voronoi_volume_A3": 14.5, "largest_move_of_the_host_A": 0.5, "guest_Bader_charge_e": -0.93, "segregation_energy_eV": -1.17}}, {"form": "in place of Mo, 1.0 Å from the plane (the tightest site)", "such_places_per_nm2": 2.37, "r²SCAN": {"site_without_the_guest": {"Voronoi_volume_A3": 14.7}, "guest_off_that_site_A": 0.48, "guest_to_neighbours_A": {"Mo": [2.41, 2.45, 2.48, 2.72, 2.77, 2.84, 2.84, 2.86, 2.97], "N": [2.98, 3.07, 3.38], "Al": [2.99]}, "guest_Voronoi_volume_A3": 14.8, "largest_move_of_the_host_A": 0.37, "guest_Bader_charge_e": -0.96, "segregation_energy_eV": -0.99}}, {"form": "in place of Mo, 1.0 Å from the plane", "such_places_per_nm2": 2.37, "r²SCAN": {"site_without_the_guest": {"neighbours": "1 N at a mean 2.19 Å, 9 Mo at a mean 2.84 Å and 3 Al at a mean 3.22 Å", "Voronoi_volume_A3": 15.1}, "guest_off_that_site_A": 0.42, "guest_to_neighbours_A": {"Mo": [2.44, 2.46, 2.51, 2.59, 2.64, 2.74, 2.82, 2.97], "N": [2.72, 3.26], "Al": [3.12, 3.54]}, "guest_Voronoi_volume_A3": 14.6, "largest_move_of_the_host_A": 0.38, "guest_Bader_charge_e": -0.93, "segregation_energy_eV": -0.95}}, {"form": "in place of Mo, 1.0 Å from the plane", "such_places_per_nm2": 2.37, "r²SCAN": {"site_without_the_guest": {"neighbours": "1 N at a mean 2.14 Å and 10 Mo at a mean 2.88 Å", "Voronoi_volume_A3": 15.0}, "guest_off_that_site_A": 0.4, "guest_to_neighbours_A": {"N": [1.85], "Mo": [2.52, 2.69, 2.72, 2.75, 2.78, 2.89]}, "guest_Voronoi_volume_A3": 14.6, "largest_move_of_the_host_A": 0.22, "guest_Bader_charge_e": -0.24, "segregation_energy_eV": -0.5}}, {"form": "in place of Mo, 3.2 Å from the plane (the roomiest site)", "such_places_per_nm2": 2.37, "r²SCAN": {"site_without_the_guest": {"neighbours": "14 Mo at a mean 2.90 Å", "Voronoi_volume_A3": 15.6}, "guest_to_neighbours_A": {"Mo": [2.65, 2.68, 2.69, 2.69, 2.69, 2.75, 2.78, 2.81, 3.01, 3.04, 3.07, 3.16, 3.17, 3.2]}, "guest_Voronoi_volume_A3": 15.3, "largest_move_of_the_host_A": 0.13, "guest_Bader_charge_e": -1.03, "segregation_energy_eV": 0.1}}], "lowest_form": {"segregation_energy_eV": {"r²SCAN": -1.58, "PBEsol": -1.35, "RPBE": -1.53}, "agreement": "The methods agree on the sign. In r²SCAN, PBEsol and RPBE the interface binds the guest. They span 0.23 eV, or 15% of the largest."}, "cohesion": {"method": "The cell is parted between its two materials by 13 Å of vacuum, with a dipole correction, and relaxed. The change in the work of separation is the guest's energy on the faces less that in its lowest form at the interface (Rice and Wang's measure), so a positive one strengthens it and a negative one embrittles it. This is ideal brittle parting, with no plasticity, and it matters only as far as the guest gathers there. r²SCAN relaxed 5 of the potential's forms on the faces. The two materials stay joined at the cell's second interface.", "lab_check": "This sort missed its lab check, of the sign of a guest's effect on adhesion. With the guest in the lowest form that counted on either face, r²SCAN (in some cases r²SCAN+rVV10) had the right sign in 12 of 13 cases where it lowers a measured adhesion, and in 6 of 11 where it raises one (3 of 11 before we found values on oxides' faces unsound, and stopped counting them). With the guest kept on the wire's face those were 9 of 13 and 9 of 11. Most of the measurements are loose, and a bare face can be far more reactive than a real one.", "doubts": ["Some of these results are doubtful; see the notes after them."], "with_the_guest_on_the_face_of_the_wire": {"form": "added, 1.7 Å beyond the outermost plane of the face of Mo", "r²SCAN": {"guest_to_neighbours_A": {"Mo": [2.37, 2.37, 2.72, 2.72]}, "largest_move_of_the_host_A": 0.11, "guest_Bader_charge_e": -0.84, "change_in_work_function_eV": 0.2, "segregation_energy_eV": -2.51}, "change_in_work_of_separation_eV_per_guest": {"r²SCAN": -0.93, "PBEsol": -0.75, "RPBE": -0.85}}, "with_the_guest_on_the_face_of_the_other_material": {"form": "added, 1.1 Å beyond the outermost plane of the face of AlN", "r²SCAN": {"guest_to_neighbours_A": {"N": [1.81, 1.82, 1.86]}, "largest_move_of_the_host_A": 0.36, "guest_Bader_charge_e": 1.86, "change_in_work_function_eV": 0.03}}, "notes_on_the_results": {"doubts": ["In r²SCAN, PBEsol and RPBE, on the faces, the cell without the guest is magnetic, and the guest can change its moments."]}}, "structure": {"about": "The lowest form at the interface, relaxed in r²SCAN, in Å, from the guest outwards. The interface is normal to z.", "cell": [[-2.729, 7.718, 0.0], [-10.914, 0.0, 0.0], [-1.044, -0.661, 23.784]], "atoms": "P 0.00 0.00 0.00; Mo -0.95 -1.27 -1.81; Mo 0.93 1.34 -1.85; Mo -0.77 2.31 0.46; Mo 2.56 0.07 0.39; Mo 0.90 -2.42 0.40; Mo -2.78 0.04 0.41; Mo 1.80 -1.26 -1.79; Mo -1.82 1.32 -1.80; N -0.44 -1.71 2.36; Al 0.45 -0.05 2.93; N -0.45 1.58 2.53; Mo -1.85 -2.60 0.46; N 2.29 -0.02 2.50; Mo 1.98 2.73 0.45; N -3.09 -0.06 2.55; Mo -0.01 0.04 -4.02; Al -2.22 1.49 3.09; Al -2.22 -1.61 3.05; Mo -3.66 -1.26 -1.74; Mo 0.02 3.89 -1.74; Mo 3.64 1.36 -1.78; Mo -3.45 2.62 0.44; Al 0.48 3.08 3.06; Mo 3.53 -2.54 0.42; Al 0.49 -3.19 3.05; N 2.29 -3.07 2.35; N 2.27 3.03 2.54; Al 3.22 1.49 3.03; Al 3.23 -1.54 3.01; Mo 0.90 -2.54 -4.00; Mo 2.72 0.05 -4.03; Mo -0.92 2.62 -4.00; Mo -2.74 0.03 -4.03; N 0.50 -0.06 4.88; Mo 4.52 -1.22 -1.78; N -3.18 -3.13 2.34; Mo -2.69 3.90 -1.72; N -3.18 2.98 2.54; Mo -4.55 1.32 -1.78; Mo -1.82 -2.54 -4.00; Mo 1.82 2.63 -4.02; Mo -4.52 -2.48 0.39; Mo 5.32 0.05 0.41; N -2.20 -1.62 4.93; N -2.22 1.49 4.98; Al -0.40 1.49 5.51; Al -0.40 -1.59 5.52; Al -4.89 -0.05 3.05; N 5.09 -1.59 2.28; N 0.51 3.06 4.95; N 0.53 -3.14 4.94; Mo 3.63 -2.53 -3.98; Al 2.31 -0.05 5.49; Mo -3.63 2.60 -4.00; N 3.25 1.50 4.94; N 3.26 -1.59 4.90; Al -3.13 -0.07 5.53; Mo -0.92 -1.25 -6.24; Mo 0.90 1.33 -6.24; N -5.88 1.46 2.39; Al -4.98 3.02 3.02; Mo 4.54 2.62 -3.99; Mo 1.81 -1.24 -6.23; Mo -1.83 1.33 -6.23; Al 2.32 3.04 5.51; Mo 5.45 0.05 -3.98; Al 2.33 -3.13 5.54; Mo -6.28 2.56 0.41; Mo 5.48 -3.78 -1.75; Mo -5.43 3.89 -1.77; N -4.95 -0.06 4.93; Al -3.14 3.03 5.52; Al -3.14 -3.14 5.53; Mo -3.65 -1.24 -6.22; Mo 3.63 1.33 -6.22; Mo -0.02 3.91 -6.23; Al 5.94 -3.15 3.03; N -0.40 1.49 7.41; N -0.41 -1.60 7.42; N -4.97 3.04 4.91; Al 5.05 -1.59 5.54; N 2.31 -0.07 7.40; Mo 4.54 -1.25 -6.24; Mo -4.56 1.33 -6.23; Mo 2.71 3.91 -6.23; Mo -2.74 3.90 -6.23; Mo 6.36 -2.53 -3.99; Al 0.51 -0.05 8.01; N -3.14 -0.07 7.42; Al -5.87 1.49 5.53; N 2.33 3.04 7.40; N 5.98 -3.12 4.91; N 2.33 -3.13 7.42; Al -2.21 1.48 7.98; Mo -0.02 0.03 -8.46; Al -2.21 -1.61 8.03; Al 0.53 3.04 8.00; N -3.14 3.04 7.41; Al 0.52 -3.14 8.01; N -3.13 -3.14 7.41; Al 3.24 1.48 7.98; Al 3.24 -1.60 8.03; Mo -0.92 2.63 -8.44; Mo 0.88 -2.52 -8.48; Mo 2.72 0.04 -8.47; Mo -2.73 0.04 -8.47; Mo -1.84 -2.52 -8.46; Mo 1.79 2.61 -8.45; N 5.05 -1.60 7.42; Mo -5.47 3.90 -6.23; Al -4.95 -0.05 8.02; Mo 3.62 -2.52 -8.46; N -5.86 1.49 7.41; Mo -3.66 2.61 -8.45; Al -4.93 3.04 8.01; N 0.51 -0.05 9.92; Mo 4.54 2.63 -8.44; Mo 5.43 0.03 -8.46; N -2.21 1.47 9.87; N -2.20 -1.62 9.95; N 0.55 3.04 9.90; N 0.55 -3.14 9.89; Al 5.98 -3.14 8.01; N 3.25 1.47 9.87; N 3.26 -1.62 9.95; Al -0.41 1.52 10.53; Al -0.38 -1.60 10.55; Mo 0.92 1.31 -10.63; Al 2.32 -0.07 10.54; Mo -0.94 -1.20 -10.74; Mo -1.80 1.39 -10.61; Mo 1.78 -1.28 -10.63; Mo 6.33 -2.52 -8.48; Al -3.14 -0.07 10.54; N -4.94 -0.05 9.92; Al 2.38 3.01 10.53; Al 2.35 -3.17 10.59; Mo 3.65 1.39 -10.61; Mo -3.67 -1.28 -10.63; Mo -0.06 3.84 -10.65; Al -3.07 3.01 10.53; N -4.90 3.04 9.90; Al -3.11 -3.17 10.59; Mo 2.65 3.91 -10.61; Mo -4.54 1.31 -10.63; Mo -2.80 3.91 -10.61; Mo 4.52 -1.20 -10.74; Al 5.08 -1.60 10.55; N 6.01 -3.14 9.89; Al -5.87 1.52 10.53; Mo -5.52 3.84 -10.65"}, "run_times": ["relaxations with the learned potential PET-MAD, which propose the guest's sites, 3 runs (128 to 152 atoms): 111 to 381 s each on 16 vCPUs (AMD EPYC, Intel Xeon).", "r²SCAN relaxation, 16 runs (128 to 153 atoms): 151 to 601 s each on 8 vCPUs (AMD EPYC, Intel Xeon).", "r²SCAN single point, with a search for lower electronic states, in the DFT code, 3 runs (128 to 152 atoms): 35 to 108 s each on one H200.", "r²SCAN single point, with a search for lower electronic states, in the DFT code, 8 runs (128 to 152 atoms): 613 to 1,258 s each on 16 vCPUs (AMD EPYC, Intel Xeon).", "PBEsol stresses of the perfect crystal, for its lattice, in the DFT code (1 atoms): 5 s on 16 vCPUs (AMD EPYC).", "PBEsol single point, with a search for lower electronic states, in the DFT code, 3 runs (128 to 152 atoms): 22 to 72 s each on one H200.", "PBEsol single point, with a search for lower electronic states, in the DFT code, 2 runs (128 to 152 atoms): 269 to 831 s each on 16 vCPUs (AMD EPYC, Intel Xeon).", "RPBE stresses of the perfect crystal, for its lattice, in the DFT code (1 atoms): 4 s on 16 vCPUs (AMD EPYC).", "RPBE single point, with a search for lower electronic states, in the DFT code, 3 runs (128 to 152 atoms): 24 to 85 s each on one H200.", "RPBE single point, with a search for lower electronic states, in the DFT code, 2 runs (128 to 152 atoms): 164 to 599 s each on 16 vCPUs (AMD EPYC, AMD EPYC 9755).", "r²SCAN relaxation (152 atoms): 31 s on one H200.", "r²SCAN relaxation, 4 runs (152 to 153 atoms): 1,040 to 6,391 s each on 16 vCPUs (AMD EPYC, Intel Xeon).", "r²SCAN relaxation, 2 runs (152 atoms): 35 to 44 s each on one H100.", "r²SCAN single point, with a search for lower electronic states, in the DFT code, 3 runs (152 to 153 atoms): 96 to 119 s each on one H100.", "PBEsol single point, with a search for lower electronic states, in the DFT code, 3 runs (152 to 153 atoms): 70 to 79 s each on one H100.", "RPBE single point, with a search for lower electronic states, in the DFT code, 3 runs (152 to 153 atoms): 67 to 96 s each on one H100."]}